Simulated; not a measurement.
{"formula": "AgMg2Nb2O8", "space_group": "P-1", "property": "magnetic ground state among collinear orders", "method": {"name": "r²SCAN", "program": "dft", "known_error": "On insulators without a U in our tests, it told rightly whether a magnet has a net moment or is an antiferromagnet in 124 of 135, missed measured ordered moments by 0.4 μB on average, and gave an order to 9 of 22 that really have none. Its competing phases and elements may have used any of our builds. Put on one zero, their energies agreed within 0.13 meV per atom in nine of ten, but about one magnetic run in fifty ended in another state."}, "notes": ["The moments are spins alone, and a site's is that within a sphere whose radius is about 0.4 of its atom's shortest bond.", "A label such as O2 counts that element's sites, in the structure's order."], "caution": "Some of these results are doubtful; see the notes after them.", "values": {"magnetic_order": "antiferromagnetic", "kind_of_order_is_decided_in_this_method": true, "net_moment_μB_per_formula_unit": 0.0, "site_moments_μB": {"Ag": [0.48, -0.48], "O2": [0.08, -0.08], "O3": [0.1, -0.1], "O6": [0.16, -0.16]}, "list_of_orders": [{"order": "spins opposed in none of the Ag–Ag pairs at 3.23 Å, all at 3.25 Å, none at 4.82 Å and all at 10.15 Å", "energy_meV_per_magnetic_atom": -5.8}, {"order": "the ground state's order (spins opposed in none of the Ag–Ag pairs at 3.23 Å, all at 3.25 Å, all at 4.82 Å and none at 10.15 Å)", "energy_meV_per_magnetic_atom": -5.8}, {"order": "spins opposed in none of the Ag–Ag pairs at 3.23 Å, all at 3.25 Å, all at 4.82 Å and all at 10.15 Å", "energy_meV_per_magnetic_atom": -5.5}, {"order": "spins opposed in none of the Ag–Ag pairs at 3.23 Å, all at 3.25 Å, none at 4.82 Å and none at 10.15 Å", "energy_meV_per_magnetic_atom": -5.4}, {"order": "parallel spins", "energy_meV_per_magnetic_atom": 0}, {"order": "spins opposed in all of the Ag–Ag pairs at 3.23 Å, all at 3.25 Å, none at 4.82 Å and none at 10.15 Å", "energy_meV_per_magnetic_atom": 0.6}]}, "structure": {"cell": {"a": 5.154, "b": 6.081, "c": 10.176, "alpha": 103.83, "beta": 91.02, "gamma": 90.75}, "sites": [["Ag", "2i", 0.249, 0.3392, 0.5014], ["Mg", "2i", 0.2481, 0.5891, 0.9565], ["Mg", "2i", 0.2542, 0.1295, 0.0398], ["Nb", "2i", 0.2345, 0.9722, 0.7426], ["Nb", "2i", 0.2641, 0.6952, 0.2543], ["O", "2i", 0.05, 0.9057, 0.1209], ["O", "2i", 0.0635, 0.2125, 0.6588], ["O", "2i", 0.0779, 0.7327, 0.6286], ["O", "2i", 0.1205, 0.444, 0.1133], ["O", "2i", 0.3782, 0.8485, 0.8866], ["O", "2i", 0.4158, 0.5403, 0.3708], ["O", "2i", 0.4439, -0.0116, 0.3406], ["O", "2i", 0.4537, 0.3053, 0.8837]], "relaxed_in": "r²SCAN", "starting_structure": "a calculated one from the Materials Project"}, "ground_state": {"method": "r²SCAN", "program": "dft", "energy_above_hull_meV_per_atom": 69}, "notes_on_the_results": {"notes": ["By their coarse meshes of k-points, the list's energies can be several meV off.", "Spins are parallel out to 3.23 Å, and opposed in all of the Ag–Ag pairs at 3.25 Å. The spins form alternating (1 −2 0) layers, 2.6 Å apart.", "This is the lowest state found from 17 collinear starts. The list's distances and energies, per Ag, are from rougher runs with fewer k-points, on the structure relaxed from parallel spins. With the full k-points, and relaxed only where that promised a gain, this state lies 5.7 meV per Ag below parallel spins. Relaxing this order promised next to no gain, so its structure is the one to which the parallel start relaxed. The list leaves out further states, from −0.6 up.", "Without a U, the gap in r²SCAN of a compound with moments on an open d shell can be several times too narrow."]}}